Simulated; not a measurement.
{"formula": "Na2HPO3", "space_group": "P2_1/c", "property": "band gap", "method": {"name": "HSE06, without phonons or spin–orbit coupling, but for the values that name the coupling", "program": "dft"}, "notes": ["Coordinates of k are in the reciprocal axes of the conventional cell."], "values": {"band_gap_eV": 7.6, "gap_type": "indirect", "valence_top_at": "zone-boundary point k = (0.5, 0, 0)", "conduction_bottom_at": "Γ", "least_direct_gap_eV": 7.71, "least_direct_gap_at": "Γ", "band_gap_with_spin_orbit_eV": 7.6}, "structure": {"cell": {"a": 4.987, "b": 6.92, "c": 10.723, "beta": 115.47}, "sites": [["Na", "4e", 0.0258, 0.0615, 0.2552], ["Na", "4e", 0.381, 0.1957, 0.6056], ["H", "4e", 0.4246, 0.5692, 0.5864], ["P", "4e", 0.2573, 0.7383, 0.5729], ["O", "4e", 0.0117, 0.1851, 0.9017], ["O", "4e", 0.1694, 0.6902, 0.9252], ["O", "4e", 0.4631, 0.6232, 0.1846]], "relaxed_in": "r²SCAN", "starting_structure": "a calculated one from the Materials Project"}, "ground_state": {"method": "r²SCAN", "program": "dft", "energy_above_hull_meV_per_atom": 0, "band_gap_eV": 6.55, "magnetic_order": "none"}, "notes_on_the_results": {"notes": ["Spin–orbit coupling doesn't change the gap in r²SCAN on this structure, and so is taken not to change HSE06's."], "on_the_method": {"known_error": "In our tests on 19 crystals other than halides to which it gave over 6 eV, HSE06 missed the measured gap, mostly an edge of absorption, by 0.65 eV on average, and was usually too narrow."}}, "run_times": {"this_property": ["HSE06 single point with band energies (28 atoms, 16 k-points, bands at 4 k-points): 27 s on 16 vCPUs (AMD EPYC).", "r²SCAN+SOC single point with band energies (28 atoms, 30 k-points, with a search for the band edges over many further k-points): 20 s on 16 vCPUs (AMD EPYC).", "Together these used 13 vCPU-minutes.", "Of these, the runs added for a study of the band edges with spin–orbit coupling (methods run: r²SCAN+SOC) used 5.3 vCPU-minutes.", "A calculation may also rest on runs that weren't added for it."]}}